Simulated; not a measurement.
{"formula": "TiNbMnRh", "space_group": "P4mm", "property": "magnetic moments under pressure", "method": {"name": "r²SCAN, from cells of slightly less and more volume with the shape and atoms relaxed, at 0 K", "program": "dft", "known_error": "In our tests of r²SCAN on three strongly magnetic metals, the net moment's fall with pressure was within 12% of the measured one in two of them, but three times too small in YFe₂, and in 29 crystals whose d ln m/d ln V was 1 or more, another meta-GGA found no magnetic order in half, and typically differed by a factor of two in the rest."}, "notes": ["The remaining notes are on the crystal's structure and ground state.", "r²SCAN can give a metal moments that are too large, or that the real one lacks, and can choose the wrong order."], "structure": {"cell": {"a": 2.935, "c": 7.099}, "sites": [["Ti", "1a", 0, 0, 0], ["Nb", "1a", 0, 0, 0.5043], ["Mn", "1b", 0.5, 0.5, 0.2355], ["Rh", "1b", 0.5, 0.5, 0.7765]], "relaxed_in": "r²SCAN", "starting_structure": "a calculated one from the Alexandria database"}, "values": {"log_moment_slope_with_log_volume": 1.54, "hydrostatic_bulk_modulus_GPa": 151}, "ground_state": {"method": "r²SCAN", "program": "dft", "energy_above_hull_meV_per_atom": 89, "magnetic_order": "antiferromagnetic"}, "notes_on_the_results": {"notes": ["With 2% less and more volume (steps of 0.02 in ln V), and the shape and atoms relaxed, in the same magnetic order, the pressure changes by +3.14 and −2.90 GPa, which is a bulk modulus of 151 GPa. Each 1% of volume changes a by 0.28% and c by 0.45%.", "The integral of the spin density's size, which is 1.18 μB per atom, changes by −3.13% when squeezed and by +3.01% when stretched, so d ln m/d ln V is 1.54."]}, "run_times": {"this_property": ["r²SCAN relaxation in a fixed cell, 5 runs (8 atoms, 864 k-points, spin-polarised): from 24 s (1 step) to 45 s (3 steps) on 16 vCPUs (Intel Xeon), summing to 2.9 min."]}}